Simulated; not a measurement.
{"formula": "Sc4CSe", "space_group": "C2/c", "property": "magnetic ground state among collinear orders", "method": {"name": "r²SCAN", "program": "dft", "known_error": "On metals with no moment on V to Ni or in an f shell in our tests, it told rightly whether a magnet has a net moment or is an antiferromagnet in 4 of 7, gave moments to 7 of 18 that have no magnetic order, and made weak magnets' moments several times too large. Its competing phases and elements may have used any of our builds. Put on one zero, their energies agreed within 0.13 meV per atom in nine of ten, but about one magnetic run in fifty ended in another state."}, "notes": ["The moments are spins alone, and a site's is that within a sphere whose radius is about 0.4 of its atom's shortest bond.", "A label such as Sc1 counts that element's sites, in the structure's order.", "The polarisation is averaged over about 0.1 eV."], "caution": "Some of these results are doubtful; see the notes after them.", "values": {"magnetic_order": "ferromagnetic", "kind_of_order_is_decided_in_this_method": false, "net_moment_μB_per_formula_unit": 0.27, "magnetisation_T": 0.026, "site_moments_μB": {"Sc1": 0.04}, "spin_polarisation_at_fermi_level_percent": 3}, "structure": {"cell": {"a": 7.245, "b": 13.508, "c": 5.985, "beta": 124.41}, "sites": [["Sc", "8f", 0.1936, 0.1904, 0.2273], ["Sc", "8f", 0.212, 0.0576, 0.7089], ["C", "4e", 0, 0.0619, 0.25], ["Se", "4e", 0, 0.5788, 0.25]], "relaxed_in": "r²SCAN", "starting_structure": "a calculated one from the Alexandria database"}, "ground_state": {"method": "r²SCAN", "program": "dft", "energy_above_hull_meV_per_atom": 64}, "notes_on_the_results": {"notes": ["The magnetic order is undecided, since a rougher run with opposed spins, which are slight within the atomic spheres, ended near or below parallel spins and wasn't followed up. The values are for the lowest of the other states. The pairs that Se bridges at over 140° are Sc–Se–Sc at 5.30 Å (172°) and 5.37 Å (168°). DFT often gives a metal weak moments that the real one lacks, so this one's may not be real.", "No state is clearly lower than this one, of those found from seven collinear starts. One rougher run, whose opposed spins are slight within the atomic spheres, ended 0.1 meV per Sc above parallel spins, and isn't counted among the other states."]}}